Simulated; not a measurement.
{"formula": "Cs2PrBiS4", "space_group": "P2/m", "property": "relaxed structure and formation energy", "method": {"name": "r²SCAN+rVV10", "program": "Our DFT code, and our DFT code for spin–orbit coupling"}, "notes": ["A learned potential took the relaxation's first steps, and DFT finished it. No distortion of lower symmetry was looked for, except any that an order of spins or orbitals brings, so the crystal may be unstable against one.", "The values with spin–orbit coupling rest on a further run, with no atom moved. All the others leave it out. In our tests on four compounds of Pb, formation energies lay 0.12 eV per atom below measured enthalpies on average without the coupling, and 0.03 below with it.", "The hull is built from a list of measured and predicted phases of these elements, in the same method. Most of those were relaxed by a learned potential and then loosely by DFT, which in a few left the potential's cell as it was.", "A label such as Cs1 counts that element's sites, in the structure's order.", "The formation energy is relative to bcc Cs, double hcp Pr, rhombohedral Bi and orthorhombic S₈.", "Our list of phases has no other structure of this formula, so none was compared.", "Pr is calculated as trivalent, with its 4f electrons held in the core, so their moment and levels are left out. Its PAW file is pslibrary's, regenerated with an added f projector that was set by agreement with VASP.", "Without spin–orbit coupling, the gap in r²SCAN+rVV10 of a compound of Pb, Bi or Po can be far wider than the real one, as it is in PbTe and Bi₂Te₃.", "With spin–orbit coupling a gap in r²SCAN+rVV10 is usually too narrow, so it needn't be nearer the real one than the gap without."], "structure": {"cell": {"a": 7.287, "b": 4.201, "c": 8.4, "beta": 106.74}, "sites": [["Cs", "1a", 0, 0, 0], ["Cs", "1e", 0.5, 0.5, 0], ["Pr", "1f", 0, 0.5, 0.5], ["Bi", "1g", 0.5, 0, 0.5], ["S", "2m", 0.2326, 0, 0.6906], ["S", "2n", 0.2718, 0.5, 0.3092]], "relaxed_in": "r²SCAN+rVV10", "before_relaxation": {"source": "a calculated one from the Alexandria database", "space_group": "P2/m", "cell": {"a": 7.374, "b": 4.263, "c": 8.449, "beta": 106.92}, "sites": [["Cs", "1a", 0, 0, 0], ["Cs", "1e", 0.5, 0.5, 0], ["Pr", "1f", 0, 0.5, 0.5], ["Bi", "1g", 0.5, 0, 0.5], ["S", "2m", 0.2307, 0, 0.6883], ["S", "2n", 0.2713, 0.5, 0.3111]]}}, "values": {"formation_energy_eV_per_atom": -1.529, "energy_above_hull_meV_per_atom": 0, "band_gap_eV": 2.25, "gap_is_direct": false, "least_direct_gap_eV": 2.54, "density_g_per_cm3": 5.02, "volume_Å3_per_atom": 30.78, "magnetic_order_without_4f_moments": "none", "formation_energy_with_spin_orbit_eV_per_atom": -1.484, "band_gap_with_spin_orbit_eV": 1.77, "least_direct_gap_with_spin_orbit_eV": 2.0, "dimensions_of_bonding": 3, "is_polar": false, "nearest_neighbours_Å": {"Bi–S": 2.86, "Pr–S": 2.88, "Cs–S": 3.46}, "neighbours": {"Cs1": "6 S (4 at 3.48 and 2 at 3.49 Å)", "Cs2": "6 S (2 at 3.46 and 4 at 3.47 Å)", "Pr": "6 S at 2.88 Å [PrS₆ octahedron, angles 85 to 95°]", "Bi": "6 S (2 at 2.86 and 4 at 2.87 Å) [BiS₆ octahedron, angles 86 to 94°]", "S1": "1 Bi at 2.86 Å, 2 Pr at 2.88 Å and 3 Cs (2 at 3.47 and 1 at 3.49 Å)", "S2": "2 Bi at 2.87 Å, 1 Pr at 2.88 Å and 3 Cs (1 at 3.46 and 2 at 3.48 Å)"}, "lowest_mixture_of_other_formulas": [{"formula": "CsBiS2", "space_group": "R-3m", "share_of_atoms": 0.5, "formation_energy_eV_per_atom": -0.935, "structure_is_by_analogy": true}, {"formula": "CsPrS2", "space_group": "P6_3/mmc", "share_of_atoms": 0.5, "formation_energy_eV_per_atom": -2.123, "structure_is_from": "the Materials Project"}], "energy_above_that_mixture_meV_per_atom": 0}, "notes_on_the_results": {"notes": ["Through its 6 S, Pr shares edges with 2 Pr and 4 Bi. Through its 6 S, Bi shares edges with 4 Pr and 2 Bi. That count leaves out Cs.", "Formation energies here have false steps from one lanthanide to the next. The energy above the hull mostly cancels these steps. These calculations overstate the lanthanides' contraction. In our r²SCAN tests against measured cells, insulators' volumes were typically 2% too large with Pr or Nd and 1 to 2% too small with Dy to Tm, against 0.5% too large with Y, La or Lu.", "No moments survive from a start with parallel spins.", "The band gap is indirect, from the zone-boundary point k = (0, 0.5, 0.5) to the zone-boundary point k = (0, 0, 0.5). The least direct gap lies at the zone-boundary point k = (0.5, 0, 0). Here k is in the reciprocal axes of the conventional cell.", "The earlier builds can't add it with PAW files that hold 4f electrons in the core. The two runs' gaps are 1.77 eV with the coupling and 2.25 eV without it, and the gap that is given adds that change to the ground state's own."], "on_the_method": {"known_error": "On compounds with a large volume per atom in our tests, it missed measured formation enthalpies by 0.06 eV per atom and volumes by 1.7% on average. Its competing phases and elements may have used any of our builds. Put on one zero, their energies agreed within 0.13 meV per atom in nine of ten, but about one magnetic run in fifty ended in another state."}}, "run_times": {"relaxation_and_ground_state": ["The learned potential PET-OMat, first guess at the structure, which DFT may not use (8 atoms): 7 s on 4 vCPUs (AMD EPYC).", "Our DFT code, r²SCAN+rVV10 single point, 2 runs (8 atoms): 13 s (36 k-points, spin-polarised) and 14 s (160 k-points) on 4 vCPUs (Intel Xeon).", "Our DFT code, r²SCAN+rVV10 relaxation (8 atoms, 36 k-points, 5 steps): 17 s on 4 vCPUs (Intel Xeon).", "Our DFT code, r²SCAN+rVV10 single point with band energies (8 atoms, 36 k-points, bands at 100 k-points): 7 s on 16 vCPUs (Intel Xeon).", "Our DFT code, r²SCAN+rVV10 single point with band energies, 2 runs (8 atoms, 36 k-points): 9 s (bands at 10 k-points) and 13 s (bands at 40 k-points) on 4 vCPUs (Intel Xeon).", "Our DFT code, r²SCAN+rVV10 single point with band energies (8 atoms, 32 k-points, bands at 11 k-points): 13 s on 4 vCPUs (Intel Xeon).", "Our DFT code, r²SCAN+rVV10+SOC single point with band energies (8 atoms, 32 k-points, bands at 11 k-points, with a search for the band edges over many further k-points): 1.9 min on 4 vCPUs (Intel Xeon).", "Together these used 15 vCPU-minutes."]}}